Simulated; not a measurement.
{"formula": "BaSrHfS4", "space_group": "I4mm", "property": "infrared spectrum", "method": {"name": "r²SCAN+rVV10, from the harmonic vibrations at Γ and the Born charges, with the response to a field in r²SCAN", "program": "dft", "known_error": "In our tests of r²SCAN on 200 measured infrared and Raman lines of 41 crystals, half of the frequencies were within 1.6% and nine in ten within 7%, soft ones worst, but no intensity was compared with a measurement."}, "notes": ["By symmetry, the optical modes are B1, seen in Raman spectra alone; and 5A1 + 6E, seen in both Raman and infrared spectra.", "Only a few kinds of bond are examined in naming a mode's motion, so it may also stretch others.", "The lines are at their harmonic, transverse frequencies, and a negative one is imaginary. Stability away from Γ wasn't calculated. Intensities are areas, averaged over directions and for a mole of the formula as it's written. A relative one has the largest as 100, and is null where symmetry forbids the line. Brackets give the direction of the field that is absorbed. Only the main shares of the kinetic energy are given.", "The values leave out spin–orbit coupling."], "caution": "Some of these results are doubtful; see the notes after them.", "structure": {"cell": {"a": 4.899, "c": 15.404}, "sites": [["Ba", "2a", 0, 0, 0], ["Sr", "2a", 0, 0, 0.2834], ["Hf", "2a", 0, 0, 0.6419], ["S", "2a", 0, 0, 0.475], ["S", "2a", 0, 0, 0.806], ["S", "4b", 0, 0.5, 0.1449]], "relaxed_in": "r²SCAN+rVV10", "starting_structure": "a calculated one from the Alexandria database"}, "values": {"infrared_active_lines": 11, "strongest_line_cm-1": 386, "its_intensity_km_per_mol": 1674, "total_intensity_km_per_mol": 5162, "highest_polar_longitudinal_frequency_cm-1": 443, "lines": [{"frequency_cm-1": -11, "symmetry": "E (⊥ c)", "relative_intensity": 26, "raman_active": true, "kinetic_energy": "Sr 55%, S 42%"}, {"frequency_cm-1": 63, "symmetry": "E (⊥ c)", "relative_intensity": 1, "raman_active": true, "kinetic_energy": "Ba 66%"}, {"frequency_cm-1": 82, "symmetry": "E (⊥ c)", "relative_intensity": 31, "raman_active": true, "kinetic_energy": "Hf 45%, S 41%"}, {"frequency_cm-1": 114, "symmetry": "A1 (∥ c)", "relative_intensity": 0, "raman_active": true, "kinetic_energy": "Hf 55%, Ba 30%, Sr 15%"}, {"frequency_cm-1": 120, "symmetry": "E (⊥ c)", "relative_intensity": 58, "raman_active": true, "kinetic_energy": "S 89%"}, {"frequency_cm-1": 130, "symmetry": "A1 (∥ c)", "relative_intensity": 1, "raman_active": true, "kinetic_energy": "Sr 65%, Ba 35%"}, {"frequency_cm-1": 137, "symmetry": "E (⊥ c)", "relative_intensity": 6, "raman_active": true, "kinetic_energy": "S 98%"}, {"frequency_cm-1": 141, "symmetry": "B1", "relative_intensity": null, "raman_active": true, "kinetic_energy": "S 100%"}, {"frequency_cm-1": 154, "symmetry": "A1 (∥ c)", "relative_intensity": 43, "raman_active": true, "kinetic_energy": "S 79%"}, {"frequency_cm-1": 276, "symmetry": "A1 (∥ c)", "relative_intensity": 37, "raman_active": true, "kinetic_energy": "S 97%", "motion": "stretches Hf–S"}, {"frequency_cm-1": 337, "symmetry": "A1 (∥ c)", "relative_intensity": 5, "raman_active": true, "kinetic_energy": "S 99%", "motion": "stretches Hf–S"}, {"frequency_cm-1": 386, "symmetry": "E (⊥ c)", "relative_intensity": 100, "raman_active": true, "kinetic_energy": "S 95%", "motion": "stretches Hf–S"}]}, "ground_state": {"method": "r²SCAN+rVV10", "program": "dft", "energy_above_hull_meV_per_atom": 72, "magnetic_order": "none"}, "notes_on_the_results": {"notes": ["The Born charges, as means over directions and each element's atoms, are 2.69 for Ba, 2.64 for Sr, 6.65 for Hf and −2.99 for S. A line's dipole needn't follow from the mean Born charges, since their principal values run from −5.73 to −1.53 for S.", "The lowest vibration at Γ, at 11i cm⁻¹, is too near zero to tell whether the crystal would distort.", "The remaining notes are on the crystal's structure and ground state.", "At its size, the gap in r²SCAN+rVV10 is typically 20 to 40% too narrow, by our tests, and can be under half the real one."]}, "run_times": {"this_property": ["r²SCAN+rVV10 finite-difference Γ-point phonons with their ground state, 2 runs (7 atoms): 71 s (147 k-points) and 3.2 min (512 k-points) on 16 vCPUs (Intel Xeon).", "r²SCAN DFPT permittivity and Born charges with their ground state (7 atoms, 147 k-points, further k-points of its own for the field's response): 24 s on 16 vCPUs (AMD EPYC).", "Together these used 77 vCPU-minutes."]}}